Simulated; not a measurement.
{"formula": "NaInBr3", "space_group": "R3", "property": "electric field gradients and quadrupole couplings", "method": {"name": "r²SCAN+rVV10", "program": "dft", "known_error": "In our tests on 74 crystals, 83 quadrupole couplings of various elements lay typically 10% from the measured ones, and within 25% four times in five, though small ones can be far off."}, "notes": ["The gradients are for atoms at rest. Vzz is the tensor's principal value of largest size. A coupling is the size of eQVzz/h, for the isotope's tabulated quadrupole moment Q (Stone, IAEA, INDC(NDS)-0833, 2021). A site's number counts its element's sites in the structure's order.", "Spin–orbit coupling is left out, which can move the gradients at and beside In. In our tests it moved some heavy elements' by next to nothing, and Bi's in Bi₂Se₃ by over half.", "The remaining notes are on the crystal's structure and ground state.", "The gap of a halide in r²SCAN+rVV10 is typically 25 to 35% too narrow, by our tests."], "structure": {"cell": {"a": 7.314, "c": 20.211}, "sites": [["Na", "3a", 0, 0, 0], ["Na", "3a", 0, 0, 0.4821], ["In", "3a", 0, 0, 0.1885], ["In", "3a", 0, 0, 0.6721], ["Br", "9b", 0.0032, 0.3086, 0.7447], ["Br", "9b", 0.035, 0.7271, 0.5887]], "relaxed_in": "r²SCAN+rVV10", "starting_structure": "a calculated one from the Alexandria database"}, "values": {"sites": {"Na1": {"Vzz_1e21_V_per_m2": 0.21, "asymmetry": 0.0, "isotope": "23Na", "quadrupole_coupling_size_MHz": 0.518, "highest_NQR_line_MHz": 0.259}, "Na2": {"Vzz_1e21_V_per_m2": -0.078, "asymmetry": 0.0, "isotope": "23Na", "quadrupole_coupling_size_MHz": 0.195, "highest_NQR_line_MHz": 0.098}, "In1": {"Vzz_1e21_V_per_m2": 1.08, "asymmetry": 0.0, "isotope": "115In", "quadrupole_coupling_size_MHz": 20.2, "highest_NQR_line_MHz": 3.37}, "In2": {"Vzz_1e21_V_per_m2": -0.193, "asymmetry": 0.0, "isotope": "115In", "quadrupole_coupling_size_MHz": 3.61, "highest_NQR_line_MHz": 0.601}, "Br1": {"Vzz_1e21_V_per_m2": 27.1, "asymmetry": 0.27, "Vzz_axis": "towards a neighbouring In", "isotope": "79Br", "quadrupole_coupling_size_MHz": 202, "highest_NQR_line_MHz": 102}, "Br2": {"Vzz_1e21_V_per_m2": 21.7, "asymmetry": 0.22, "Vzz_axis": "towards a neighbouring In", "isotope": "79Br", "quadrupole_coupling_size_MHz": 162, "highest_NQR_line_MHz": 81.7}}}, "ground_state": {"method": "r²SCAN+rVV10", "program": "dft", "energy_above_hull_meV_per_atom": 40, "magnetic_order": "none"}, "notes_on_the_results": {"notes": ["By Löwdin's projections, Br1's p orbital along the axis of Vzz holds 1.65 electrons, and the two across it 1.92 each on average; Br2's p orbital along the axis of Vzz holds 1.66 electrons, and the two across it 1.90 each on average. These counts move charge from anions to cations, so they compare only between sites with like neighbours, and to about 0.03 electron. In our tests such counts followed large changes of a gradient, but not always those of about 10%.", "The remaining notes are on the crystal's structure and ground state.", "Another structure of this formula, one built by analogy with a form of KInBr₃, in space group P-3, lies 18 meV per atom below the crystal."]}, "run_times": {"this_property": ["r²SCAN+rVV10 single point with electric field gradients (10 atoms, 5×5×5 k-mesh): 43 s on 4 vCPUs (Intel Xeon).", "r²SCAN+rVV10 single point (10 atoms, 5×5×5 k-mesh): 66 s on 4 vCPUs (Intel Xeon).", "Together these used 7.3 vCPU-minutes."]}}